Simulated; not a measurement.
{"formula": "La6RhZn5", "space_group": "Immm", "property": "orbital make-up of the electronic states", "method": {"name": "r²SCAN, with Löwdin's projections of the states", "program": "our DFT code", "known_error": "In our tests on 61 crystals, our DFT code and VASP agreed within 0.05 eV on a centre and 1 point on a share nine times in ten, but another choice of orbitals often changes a share by 10 to 60% of itself, and typically moves a centre by 0.1 eV, or by 0.3 for an early metal's d and 0.7 for a metal's p."}, "notes": ["Our DFT code projects the states on free atoms' orbitals, made orthogonal by Löwdin's method, and our own script averages over energy, so counts and shares are approximate.", "A shell's centre is the mean energy of the middle 80% of its filled states, over all its element's atoms, and its marks are the means around their 10% and 90% points. Its count includes its share of the bonds, so a formally empty shell has one too.", "In our tests against measurement (in arXiv:1505.05245 and arXiv:2007.11150), r²SCAN put the d states of Zn and Cd 1.6 to 3.2 eV too high.", "Energies are from the Fermi level, and states are counted down to −12 eV, or −17 for La 5d and Zn 3d. A shell may have gaps between its marks, so its centre is a mean and needn't be a level. Weight in a distant band can pull a mark far out, and the centre too.", "Densities of states are of both spins, and are converged to about 5%, except beside narrow peaks and in dips. Those at the Fermi level are averaged over about 0.1 eV, so beside a steep edge they take in its tail.", "The rest of the states lies in shells that aren't named, such as most elements' outer s, or in no orbital, as between the atoms. Most metals' empty p shells aren't projected on, so their neighbours' counts and shares take in part of that weight.", "The d shell of La is wide enough to take in part of the neighbours' states, so its weight in the filled states and at the Fermi level can be too high.", "The f shell of La is empty in the free atom, so its count is mixed in from other states, and its weight in the filled states and at the Fermi level depends much on the projection."], "structure": {"cell": {"a": 5.268, "b": 7.443, "c": 15.785}, "sites": [["La", "4g", 0, 0.2376, 0], ["La", "8l", 0, 0.2609, 0.3417], ["Rh", "2b", 0, 0.5, 0.5], ["Zn", "2c", 0.5, 0.5, 0], ["Zn", "4i", 0, 0, 0.1833], ["Zn", "4j", 0.5, 0, 0.3286]], "relaxed_in": "r²SCAN", "starting_structure": "a calculated one from the Alexandria database"}, "values": {"filled_shells": {"La 5d": {"electrons_per_atom": 2.5, "centre_eV": -1.74, "lower_mark_eV": -4.3, "upper_mark_eV": -0.3}, "La 4f": {"electrons_per_atom": 0.2, "centre_eV": -1.15, "lower_mark_eV": -3.5, "upper_mark_eV": -0.1}, "Rh 4d": {"electrons_per_atom": 8.3, "centre_eV": -2.39, "lower_mark_eV": -2.7, "upper_mark_eV": -1.7}, "Zn 3d": {"electrons_per_atom": 9.9, "centre_eV": -7.19, "lower_mark_eV": -7.3, "upper_mark_eV": -7.1}}, "states_at_the_fermi_level_per_eV_per_atom": 0.69, "mean_states_per_eV_per_atom_in_ranges_from_the_fermi_level": {"−1.5 to 0 eV": 0.74, "−0.3 to 0 eV": 0.73, "0 to 0.3 eV": 0.75, "0 to 1.5 eV": 1.03}, "shares_at_the_fermi_level_percent": {"La 5d": 66, "La 4f": 8, "Rh 4d": 3, "Zn 3d": 1, "the rest": 21}, "states_at_the_fermi_level_per_eV_per_atom_of_its_element": {"La 5d": 0.92, "La 4f": 0.12, "Rh 4d": 0.27, "Zn 3d": 0.013}}, "ground_state": {"method": "r²SCAN", "program": "our DFT code", "energy_above_hull_meV_per_atom": 22, "magnetic_order": "none"}, "notes_on_the_results": {"notes": ["Within 1.5 eV of the Fermi level the density of states, per eV and atom and averaged over about 0.1 eV, is highest (1.78) at +1.35 eV. Within 1.5 eV of the Fermi level it is lowest (0.38) at the lower end of that range."]}, "run_times": {"this_property": ["Our DFT code, r²SCAN single point with density of states (12 atoms, 7×7×7 k-mesh, 13×13×13 k-mesh for the density of states): 67 s on 16 vCPUs (AMD EPYC)."]}}